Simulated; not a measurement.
{"formula": "SrAuAl2", "space_group": "Cmcm", "property": "electric field gradients and quadrupole couplings", "method": {"name": "r²SCAN", "program": "dft", "known_error": "These runs use's own PAW data, which differ from the ground state's."}, "notes": ["The gradients are for atoms at rest. Vzz is the tensor's principal value of largest size. A coupling is the size of eQVzz/h, for the isotope's tabulated quadrupole moment Q (Stone, IAEA, INDC(NDS)-0833, 2021).", "Spin–orbit coupling is left out, which can move the gradients at and beside Au. In our tests it moved some heavy elements' by next to nothing, and Bi's in Bi₂Se₃ by over half."], "caution": "Some of these results are doubtful; see the notes after them.", "structure": {"cell": {"a": 4.286, "b": 11.657, "c": 7.36}, "sites": [["Sr", "4c", 0, 0.0523, 0.25], ["Au", "4c", 0, 0.7776, 0.25], ["Al", "8f", 0, 0.3294, 0.0605]], "relaxed_in": "r²SCAN", "starting_structure": "a calculated one from the Alexandria database"}, "values": {"sites": {"Sr": {"Vzz_1e21_V_per_m2": 6.58, "asymmetry": 0.92, "isotope": "87Sr", "quadrupole_coupling_size_MHz": 48.5, "highest_NQR_line_MHz": 7.5}, "Au": {"Vzz_1e21_V_per_m2": -10.6, "asymmetry": 0.86, "Vzz_axis": "along a", "isotope": "197Au", "quadrupole_coupling_size_MHz": 141, "highest_NQR_line_MHz": 78.6}, "Al": {"Vzz_1e21_V_per_m2": 2.12, "asymmetry": 0.12, "isotope": "27Al", "quadrupole_coupling_size_MHz": 7.52, "highest_NQR_line_MHz": 2.25}}}, "ground_state": {"method": "r²SCAN", "program": "dft", "energy_above_hull_meV_per_atom": 16, "magnetic_order": "none"}, "notes_on_the_results": {"notes": ["By Löwdin's projections in the DFT code, Au's d orbitals hold 9.52 electrons, and dxy + dx²−y² − (dxz + dyz)/2 − dz² is +0.02, with z along the axis of Vzz. These counts move charge from anions to cations, so they compare only between sites with like neighbours, and to about 0.03 electron. A positive imbalance makes Vzz more positive, but uneven p orbitals, which aren't counted, often outweigh it.", "The gradient at Au is less sure than the known error says. Those of linear gold(I) were 11 to 38% too small, and those of square-planar gold(III) up to 1.9 mm/s off, most of all where the measured one is near zero.", "At Sr and Al, a coarser mesh of k-points may change the gradient by up to a quarter, or by 0.04 × 10²¹ V/m² where it is small.", "Where the asymmetry is near 1, Vzz's sign and axis say little."]}, "run_times": {"this_property": ["r²SCAN single point with electric field gradients (8 atoms, 2,240 k-points): 2.1 min on 4 vCPUs (Intel Xeon).", "r²SCAN single point with electric field gradients on a coarser k-mesh as a check (8 atoms, 1,120 k-points): 54 s on 4 vCPUs (Intel Xeon).", "r²SCAN single point (8 atoms, 540 k-points): 22 s on 4 vCPUs (AMD EPYC).", "Together these used 13 vCPU-minutes."]}}